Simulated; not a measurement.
{"formula": "BaCoRuO6", "space_group": "P312", "property": "magnetic ground state among collinear orders", "method": {"name": "r²SCAN+U (U = 2.3 eV on Co)", "program": "dft", "known_error": "On oxides and halides with a U in our tests, it told rightly whether a magnet has a net moment or is an antiferromagnet in 158 of 184, missed measured ordered moments by 0.3 μB on average, and gave an order to 10 of 11 that really have none. Its competing phases and elements may have used one too. Put on one zero, their energies agreed within 0.13 meV per atom in nine of ten, but about one magnetic run in fifty ended in another state."}, "notes": ["The moments are spins alone, and a site's is that within a sphere whose radius is about 0.4 of its atom's shortest bond. That holds only a third to three quarters of a 4d or 5d ion's spin."], "caution": "Some of these results are doubtful; see the notes after them.", "structure": {"cell": {"a": 5.057, "c": 5.642}, "sites": [["Ba", "1a", 0, 0, 0], ["Co", "1d", "1/3", "2/3", 0.5], ["Ru", "1f", "2/3", "1/3", 0.5], ["O", "6l", 0.0024, 0.3978, 0.6873]], "relaxed_in": "r²SCAN+U (U = 2.3 eV on Co)", "starting_structure": "a calculated one from the Alexandria database"}, "values": {"magnetic_order": "antiferromagnetic", "kind_of_order_is_decided_in_this_method": true, "net_moment_μB_per_formula_unit": 0.0, "site_moments_μB": {"Co": [0.1, -0.1], "Ru": [0.58, -0.58], "O": [0.04, -0.04]}, "list_of_orders": [{"order": "the ground state's order (spins opposed in none of the Ru–Ru pairs at 5.06 Å and all at 5.64 Å)", "energy_meV_per_magnetic_atom": -3.1}, {"order": "parallel spins", "energy_meV_per_magnetic_atom": 0}, {"order": "spins opposed in 2/3 of the Ru–Ru pairs at 5.06 Å and all at 5.64 Å", "energy_meV_per_magnetic_atom": 0.1}, {"order": "spins opposed in 2/3 of the Ru–Ru pairs at 5.06 Å and none at 5.64 Å", "energy_meV_per_magnetic_atom": 2.8}]}, "ground_state": {"method": "r²SCAN+U", "program": "dft", "energy_above_hull_meV_per_atom": 45}, "notes_on_the_results": {"notes": ["By their coarse meshes of k-points, the list's energies can be several meV off.", "Spins are parallel out to 5.06 Å, and opposed in all of the Ru–Ru pairs at 5.64 Å and in all at 7.58 Å. The spins form alternating (001) layers, 5.6 Å apart.", "This is the lowest state found from ten collinear starts. The list's distances and energies, per Ru, are from rougher runs with fewer k-points, on the structure relaxed from parallel spins. With the full k-points, and relaxed only where that promised a gain, this state lies 3.1 meV per Ru below parallel spins. Relaxing this order promised next to no gain, so its structure is the one to which the parallel start relaxed. The list leaves out the state without moments, which lies at +218.", "The crystal has moments on Ru, which has no U, and in our tests on such compounds the gap in r²SCAN+U was typically a third of HSE06's.", "The ground state leaves out spin–orbit coupling, which is strong on Ru, and can change or remove the moments, and with them the order and any gap."]}}